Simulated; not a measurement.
{"film": "amorphous In–Ga–Zn oxide (In:Ga:Zn = 2:1:1)", "defect": "one N in place of an O", "series": "N atoms in place of O in amorphous In–Ga–Zn oxide (In:Ga:Zn = 2:1:1), from site to site", "method": "Plane-wave PAW DFT in our DFT code, at the one k-point (¼, ¼, ¼) and at the film's own fixed lattice. r²SCAN found the structures, with the middle of a smooth cutoff at 330 eV in the searches and then at 540 eV. HSE06, DD-PBE0 and HISS are single points at those structures, at 510 eV. DD-PBE0 has 1/ε∞ = 0.267 of exact exchange, by the film's calculated ε∞, and HISS is a double range-separated hybrid. An even number of electrons was relaxed without spin, and then tested for a lower magnetic state in r²SCAN, but not in the hybrids. \"HSE06, relaxed\" is no single point, but has each structure converged again in HSE06. At each charge DFT relaxed starting structures about the site. Where a first round of those gave a form of the wanted sort, with an even number of electrons, a learned potential proposed more. The lowest form of that sort was taken, which needn't be the lowest in the cell. Where hops were searched, it then settled, step by step, into any lower minimum that it reaches with its charge kept, either over less than 0.2 eV or, if that minimum is no hop away, by a way no higher than its lowest hop. The film wasn't annealed about it. At −1 it's the ion N³⁻ at the chosen O's site, or within 2.5 Å of it. At 0 that N has one hole, and at +1 it's bonded to a neighbouring O, wherever the two then lie. A lone N with two holes, or one that is bonded to several O, wasn't searched. A single hole counts as trapped if two atoms have at least 0.45 of its spin in r²SCAN, by Hirshfeld's moments. r²SCAN tends to spread a hole, and to distort the film too little about it. It may find none where a hybrid would, and the hybrids' single points may bind one too weakly. That, or a missed form, would make the correlation energy U too low. A formation energy has the Fermi level at the same method's conduction edge, counts N from ½N₂ and O from ½O₂ at rest, and has Kumagai and Oba's correction for a charge's images. A level (q/q′) is the Fermi level at which those charges' lowest forms tie. Unless they say otherwise, levels are counted from the same method's conduction edge in the perfect cell, with its atoms at rest, so a positive one is in the band. The valence edge is that cell's highest filled level, and a level under it means that the holes would rather be in the band. Two charges' forms may lie at different places, and what is calculated from both then includes the energy of that move. The edges are from a 2×2×2 mesh through Γ. Electrons that spread over more than a quarter of the atoms are the band's, and give no value. Atoms' charges and spins, lengths and harmonic wavenumbers are r²SCAN's, the last with all but the defect's own atoms held. A free energy adds the ideal gases, those atoms' modes and an O₂'s spin states, less the chosen O's three modes for each O of the film that those atoms include or replace, and no other change in the film's vibrations or edges. To see whether the glass itself had relaxed, each of r²SCAN's forms was undone and relaxed, which can miss a gain. A form one hop away wasn't, and may include one. It's the end of a hop that was recorded, and others may end lower. In, Ga and Zn count as bonded to O, F or N within 2.65, 2.35 and 2.5 Å, and to Cl within 0.35 more. Two anions are bonded within 2.1 Å, or 2.3 with Cl. A metal's count of O leaves out an added O₂. Its bond to O is broken or made if it passes that length by 0.15 Å on both sides. Coordinates are in Å from the middle of the defect's anions, or from the O that has most of a lone hole, as are a form's distances to the chosen site and to other forms. The film's change leaves out any atom that is added or taken out, with its bonds.", "film's_making": "The film is modelled by 8 cubic, periodic and stoichiometric cells of 171 atoms, with no surface and no hydrogen of their own. A learned potential cooled each from a melt, at 10 K/ps from 1,900 to 700 K, at no pressure. r²SCAN relaxed the cells to zero pressure, though a cube keeps a shear stress of about 1 GPa, and aged them: it put a vacancy (neutral, and +2) or a proton at each O, or a hydride beside each metal atom, relaxed, undid that and relaxed again, and kept any form that was over 0.04 eV lower with no O–O or metal–metal bond. A wider search can still find lower ones. A sputtered or ALD film isn't made so, and its structure may differ.", "known_errors": "At 30 sites of ten such defects in three compositions, r²SCAN's search was repeated with up to twice the starts and other random shakes. Of their 55 forms, 51 kept their energy within 0.05 eV. The other four differed by 0.3 to 0.5 eV (20 to 35% of r²SCAN's mean gap), two each way, so a search can miss a lower form. In cells four times as large, relaxed again in r²SCAN at the lower cutoff and with no new search, 55 formation energies moved by 0.13 eV, and 39 levels by 0.12 (root mean squares; both about 9% of that gap). Those of charged added O, of two holes and of two trapped electrons moved by up to 0.5. At the same structures, 16 r²SCAN levels differed in VASP by 0.04 eV, and 47 formation energies by 0.08 (root mean squares; 3 and 6% of that gap). From each method's conduction edge, 27 two-electron levels of added O, and of N, F or Cl in an O's place, lay on average 0.60 eV higher in r²SCAN than in the RPA with G₀W₀'s edge, and 0.42 higher in HSE06 (20 and 14% of G₀W₀'s gap). DD-PBE0's and HISS's differed from the RPA's by 2 and 4% of it (root mean squares).", "lab_check": "No energy or level of this defect in an amorphous film was compared with a measurement, so those and their trends with composition are unchecked. In crystals, the enthalpies of making Zn₃N₂, GaN and InN from their metals' oxides and N₂, with O₂ given off, were compared with measured ones, at 298 K and with r²SCAN's harmonic modes. HSE06's were 8% too low (0.39 eV for each N; a root mean square), which misses our bar of 0.2 eV, DD-PBE0's 8%, r²SCAN's 6% and HISS's 3%. HSE06's changes between metals were off by 22% of the measured changes, within our bar of 50%. In crystalline ZnO, the (0/−1) level's depth under the conduction edge was compared with a measured optical threshold. HSE06's was 45% too shallow (0.95 eV), which misses our bar of 0.3 eV, r²SCAN's 72%, DD-PBE0's 30% and HISS's 27%, though a threshold can overstate a level's depth. There HSE06 puts most of the neutral form's hole on N, as is observed. The level's change between oxides is unchecked. HSE06's gap of amorphous InGaZnO₄ is 21% under measured ones, and DD-PBE0's and HISS's are 8 to 9% over.", "cell": {"atoms": "In36 Ga18 Zn18 O99", "side_Å": 13.0, "film's_density_g/cm³": 6.1}, "site": "cell 6, site 99 (In2Ga), an O that was chosen at random, apart from its cell's others", "that_O_in_the_perfect_film": {"its_metals_(and_how_many_O_each_has)": "Ga at 1.87 Å (4 O), In at 2.05 Å (5 O), In at 2.14 Å (6 O)", "Bader_charge_e": -1.28, "electron's_potential_energy_over_the_mean_at_O_eV": -0.15, "atoms_within_3.5_Å_of_it_xyz": "O 0.00 0.00 0.00; Ga -1.39 1.25 -0.11; In 1.99 0.35 -0.30; In -0.99 -1.39 -1.29; O -2.39 0.23 -1.30; O -2.07 1.52 1.55; O -0.78 2.84 -0.81; O -0.14 -0.11 -3.05; O 0.86 -2.50 -1.73; O 2.97 -1.55 -0.30; O 2.17 2.60 -0.47"}, "cell's_gap_eV": {"r²SCAN": 1.04, "HSE06": 2.12, "DD-PBE0": 2.97, "HISS": 3.05, "HSE06, relaxed": 2.19}, "calculated_static_permittivity_in_the_correction": 13.8, "charges": [{"charge": "+1", "starting_structures": "33, of which 2 shared their charge with a band, or had no bond to hold it", "it_is": "N bonded to an O", "bonds": ["O–N at 1.537 Å"], "its_anions": [{"atom": "O", "its_metals_(and_how_many_O_each_has)": "Ga at 1.93 Å (4 O), In at 2.50 Å (5 O), In at 2.51 Å (6 O)", "Bader_charge_e": -0.92}, {"atom": "N", "its_metals_(and_how_many_O_each_has)": "Ga at 1.96 Å (3 O), In at 2.11 Å (4 O), In at 2.13 Å (5 O)", "Bader_charge_e": -0.87}], "from_the_chosen_site_Å": 1.61, "film's_change": {"furthest_move": "O by 0.78 Å", "move_over_0.5_Å": "2 O", "bonds_broken": "1 In–O"}, "atoms_within_3.5_Å_xyz": "O -0.02 0.02 -0.77; N 0.02 -0.02 0.77; In -1.13 -1.80 0.54; Ga -1.52 1.06 1.32; In 2.07 0.19 1.22; Ga -0.71 1.45 -1.87; O -2.58 -0.12 0.37; In 1.85 -1.43 -1.58; O 0.83 -2.75 -0.07; O 2.76 0.34 -0.81; O -0.92 2.70 0.68; O -1.81 -2.55 -1.38; O 2.15 2.43 1.10; O 0.64 2.61 -2.17", "its_own_atoms'_wavenumbers_cm⁻¹": [752, 727, 564, 411, 311, 273], "formation_energy_eV": {"r²SCAN": 5.73, "HSE06": 5.88, "DD-PBE0": 6.28, "HISS": 6.59, "HSE06, relaxed": 5.91}, "of_which_the_images'_correction_in_r²SCAN_eV": 0.1, "to_add_for_a_free_energy_eV": {"against": "1 bar of N₂ and 0.2 bar of O₂", "100 °C": -0.06}}, {"charge": "0", "starting_structures": "6, of which 1 shared their charge with a band, or had no bond to hold it", "its_anions": [{"atom": "N", "its_metals_(and_how_many_O_each_has)": "Ga at 1.92 Å (3 O), In at 2.08 Å (4 O), In at 2.15 Å (5 O)", "Bader_charge_e": -1.12, "spin": 0.81}], "atoms_with_at_least_0.1_of_the_hole's_spin": [{"atom": "N", "its_metals_(and_how_many_O_each_has)": "Ga at 1.92 Å (3 O), In at 2.08 Å (4 O), In at 2.15 Å (5 O)", "Bader_charge_e": -1.12, "spin": 0.81, "is_the_defect's_own_atom": true}], "from_the_chosen_site_Å": 0.06, "film's_change": {"furthest_move": "In by 0.06 Å"}, "atoms_within_3.5_Å_xyz": "N 0.00 0.00 0.00; Ga -1.44 1.26 -0.06; In 2.04 0.34 -0.25; In -1.04 -1.44 -1.22; O -2.43 0.23 -1.27; O -0.15 -0.10 -2.96; O -2.10 1.53 1.60; O -0.82 2.86 -0.76; O 0.87 -2.53 -1.71; O 3.01 -1.58 -0.26; O 2.18 2.61 -0.43", "formation_energy_eV": {"r²SCAN": 4.51, "HSE06": 4.57, "DD-PBE0": 4.57, "HISS": 4.64, "HSE06, relaxed": 4.57}}, {"charge": "−1", "starting_structures": "31", "it_is": "a nitride ion", "its_anions": [{"atom": "N", "its_metals_(and_how_many_O_each_has)": "Ga at 1.85 Å (3 O), In at 2.04 Å (4 O), In at 2.08 Å (5 O)", "Bader_charge_e": -1.5}], "from_the_chosen_site_Å": 0.15, "film's_change": {"furthest_move": "O by 0.71 Å", "move_over_0.5_Å": "1 O", "bonds_made": "1 Ga–O"}, "atoms_within_3.5_Å_xyz": "N 0.00 0.00 0.00; Ga -1.23 1.37 -0.25; In 1.97 0.37 -0.38; In -0.84 -1.25 -1.44; O -2.06 0.71 -1.94; O -2.11 1.59 1.34; O -0.76 3.05 -0.88; O 0.06 -0.08 -3.27; O 1.00 -2.47 -1.91; O -1.23 -1.40 2.89; O 3.08 -1.50 -0.42", "its_own_atoms'_wavenumbers_cm⁻¹": [731, 570, 353], "highest_filled_Kohn–Sham_level,_where_it's_over_the_valence_edge_and_lies_at_the_defect,_from_the_conduction_edge_eV": {"r²SCAN": -0.43, "HSE06": -1.26, "DD-PBE0": -2.09, "HISS": -2.05, "HSE06, relaxed": -1.32}, "formation_energy_eV": {"r²SCAN": 4.36, "HSE06": 4.2, "DD-PBE0": 3.87, "HISS": 4.08, "HSE06, relaxed": 4.16}, "of_which_the_images'_correction_in_r²SCAN_eV": 0.11, "to_add_for_a_free_energy_eV": {"against": "1 bar of N₂ and 0.2 bar of O₂", "100 °C": -0.06}}], "between_the_charges'_forms_in_r²SCAN_Å": {"+1 and 0": 1.6, "+1 and −1": 1.7, "0 and −1": 0.2}, "levels_from_the_conduction_edge_eV": {"(+1/−1)": {"r²SCAN": -0.69, "HSE06": -0.84, "DD-PBE0": -1.21, "HISS": -1.25, "HSE06, relaxed": -0.88}, "(+1/0)": {"r²SCAN": -1.23, "HSE06": -1.31, "DD-PBE0": -1.71, "HISS": -1.95, "HSE06, relaxed": -1.34}, "(0/−1)": {"r²SCAN": -0.15, "HSE06": -0.37, "DD-PBE0": -0.71, "HISS": -0.56, "HSE06, relaxed": -0.41}}, "those_levels_over_the_valence_edge_eV": {"(+1/−1)": {"r²SCAN": 0.35, "HSE06": 1.28, "DD-PBE0": 1.77, "HISS": 1.8, "HSE06, relaxed": 1.32}, "(+1/0)": {"r²SCAN": -0.18, "HSE06": 0.81, "DD-PBE0": 1.27, "HISS": 1.1, "HSE06, relaxed": 0.85}, "(0/−1)": {"r²SCAN": 0.89, "HSE06": 1.75, "DD-PBE0": 2.27, "HISS": 2.49, "HSE06, relaxed": 1.79}}, "correlation_energy_U,_the_second_electron's_level_less_the_first's_eV": {"r²SCAN": 1.07, "HSE06": 0.94, "DD-PBE0": 1.0, "HISS": 1.39, "HSE06, relaxed": 0.94}, "stablest_of_these_charges_at_the_conduction_edge,_before_any_hop": {"r²SCAN": "−1", "HSE06": "−1", "DD-PBE0": "−1", "HISS": "−1", "HSE06, relaxed": "−1"}, "those_methods_agree_on_it": true, "formation_energy_of_this_site's_bare_vacancy,_before_any_settling_elsewhere,_by_charge_eV": {"+2": {"r²SCAN": 4.21, "HSE06": 4.5, "DD-PBE0": 5.27, "HISS": 5.72, "HSE06, relaxed": 4.57}, "0": {"r²SCAN": 3.69, "HSE06": 3.49, "DD-PBE0": 3.53, "HISS": 3.93, "HSE06, relaxed": 3.49}}, "energy_of_filling_it_from_½N₂,_with_electrons_at_the_conduction_edge_eV": {"from charge 0 to −1": {"r²SCAN": 0.67, "HSE06": 0.71, "DD-PBE0": 0.33, "HISS": 0.15, "HSE06, relaxed": 0.67}, "from charge +2 to −1": {"r²SCAN": 0.15, "HSE06": -0.29, "DD-PBE0": -1.4, "HISS": -1.63, "HSE06, relaxed": -0.41}}, "notes": ["In r²SCAN the level (+1/0) is under the valence edge, so that charge's holes would rather be in the band."], "note_on_the_runs": "A run of rough relaxations has up to four, with the time of all and the steps of the longest.", "run_times": ["rough r²SCAN relaxations of a search, in our DFT code, 27 runs (171 atoms): 88 to 1,673 s each on 4 vCPUs (AMD EPYC, Intel Xeon).", "relaxations with a learned potential, and not DFT, 2 runs (171 atoms): 7 to 9 s each on one shared H100.", "r²SCAN relaxation and single point, in our DFT code, 4 runs (171 atoms): 168 to 549 s each on 8 vCPUs (AMD EPYC, Intel Xeon).", "single points in HSE06, DD-PBE0, HISS, with the search for lower states, in our DFT code, 3 runs (171 atoms): 41 to 102 s each on one H100.", "HSE06 relaxation and single point, in our DFT code, 3 runs (171 atoms): 24 to 50 s each on one H100.", "r²SCAN force constants by finite differences, in our DFT code, 3 runs (171 atoms): 203 to 394 s each on 8 vCPUs (AMD EPYC).", "the molecule N₂ in each method, with its modes, in our DFT code (2 atoms): 489 s on 8 vCPUs (Intel Xeon).", "the molecule O₂ in each method, in our DFT code (2 atoms): 291 s on 8 vCPUs (AMD EPYC).", "rough r²SCAN relaxations of a search, in our DFT code (171 atoms): 40 s on 8 vCPUs (AMD EPYC).", "single points in HSE06, DD-PBE0, HISS, with the search for lower states, in our DFT code (171 atoms): 41 s on one H200.", "HSE06 relaxation and single point, in our DFT code (171 atoms): 22 s on one H200.", "single points in r²SCAN, HSE06, DD-PBE0, HISS, with the search for lower states, in our DFT code (171 atoms): 135 s on one H200.", "single points in HSE06, with the search for lower states, in our DFT code (171 atoms): 36 s on one H200."]}